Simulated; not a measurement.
{"formula": "CsRb2UF6", "space_group": "R3", "property": "magnetic ground state among collinear orders", "method": {"name": "r²SCAN+U (U = 1 eV on uranium)", "program": "dft", "known_error": "On oxides and halides of Ce and uranium we have tested it on only two measured magnets, which are too few to give its error."}, "notes": ["The moments are spins alone, and a site's is that within a sphere whose radius is about 0.4 of its atom's shortest bond.", "The values with spin–orbit coupling rest on a further run, with no atom moved and the spins started along c. All the others leave it out. A small change in an actinide's spin doesn't show that the coupling matters little.", "The moments on uranium are the spins alone, without the orbital moment, which opposes the spin and is usually as large or larger. The real moments on uranium, and their order, may be quite different, or they may vanish.", "In our tests on UO₂, CeO₂ and CeF₃, the gap in r²SCAN+U was about 1 to 3 eV too narrow (against the measured gaps in Chen and Kaltsoyannis, J. Phys. Chem. C 126, 11426, 2022; Lukens et al., Chemical Science, 2023; and Itoh et al., Journal of Luminescence, 2009).", "With spin–orbit coupling a gap in r²SCAN+U is usually too narrow, so it needn't be nearer the real one than the gap without."], "caution": "Some of these results are doubtful; see the notes after them.", "values": {"magnetic_order": "ferromagnetic", "kind_of_order_is_decided_in_this_method": false, "net_moment_μB_per_formula_unit": 3.0, "magnetisation_T": 0.14, "site_moments_μB": {"U": 2.46}, "with_spin_orbit": {"sizes_of_spin_moments_μB": {"U": 2.36}, "net_spin_moment_μB_per_formula_unit": 2.9}, "without_it_on_the_same_k_points": {"sizes_of_spin_moments_μB": {"U": 2.46}, "net_spin_moment_μB_per_formula_unit": 3.0}, "list_of_orders": [{"order": "parallel spins", "energy_meV_per_magnetic_atom": 0}, {"order": "spins opposed in 2/3 of the U–U pairs at 6.94 Å and 2/3 at 7.07 Å", "energy_meV_per_magnetic_atom": 0.1}, {"order": "spins opposed in none of the U–U pairs at 6.94 Å and all at 7.07 Å", "energy_meV_per_magnetic_atom": 0.1}, {"order": "spins opposed in 2/3 of the U–U pairs at 6.94 Å and 1/3 at 7.07 Å", "energy_meV_per_magnetic_atom": 0.1}]}, "structure": {"cell": {"a": 6.943, "c": 17.463}, "sites": [["Cs", "3a", 0, 0, 0], ["Rb", "3a", 0, 0, 0.2225], ["Rb", "3a", 0, 0, 0.7322], ["U", "3a", 0, 0, 0.5125], ["F", "9b", 0.0583, 0.3476, 0.1181], ["F", "9b", 0.0866, 0.6745, 0.2676]], "relaxed_in": "r²SCAN+U (U = 1 eV on uranium)", "starting_structure": "a calculated one from the Alexandria database"}, "ground_state": {"method": "r²SCAN+U", "program": "dft", "energy_above_hull_meV_per_atom": 45}, "notes_on_the_results": {"notes": ["By their coarse meshes of k-points, the list's energies can be several meV off.", "The lowest orders that were compared lie within 1 meV per magnetic atom of each other, so in this method the crystal would order only below about 10 K, if at all, unless other pairs of spins couple more strongly.", "The crystal's relaxation began in space group P1 with 10 atoms in the primitive cell, and ended within 0.03 Å of the higher symmetry of space group R3.", "The magnetic order is undecided, since the lowest states are too close to rank with confidence. One of them has opposed spins and no net moment, and the values are for another.", "This is the lowest state found from five collinear starts. The list's distances and energies, per U, are from rougher runs with fewer k-points, on the structure relaxed from parallel spins. With the two compared states relaxed and with the full k-points, the best other state lies 0.1 meV per U higher. The list leaves out the state without moments, which lies at +2310.", "The electrons with a U may settle in several states, and this is the lowest that a search found in this cell."]}}